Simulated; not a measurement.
{"formula": "Au(NO2)(NO3)4", "space_group": "P2_1/c", "property": "electric field gradients and quadrupole couplings", "method": {"name": "r²SCAN+rVV10", "program": "dft", "known_error": "These runs use's own PAW data, which differ from the ground state's."}, "notes": ["The gradients are for atoms at rest. Vzz is the tensor's principal value of largest size. A coupling is the size of eQVzz/h, for the isotope's tabulated quadrupole moment Q (Stone, IAEA, INDC(NDS)-0833, 2021). A site's number counts its element's sites in the structure's order.", "Spin–orbit coupling is left out, which can move the gradients at and beside Au. In our tests it moved some heavy elements' by next to nothing, and Bi's in Bi₂Se₃ by over half.", "The remaining notes are on the crystal's structure and ground state.", "In a crystal of molecules, the gap in r²SCAN+rVV10 was typically 35 to 45% narrower than by G₀W₀ in our tests."], "caution": "Some of these results are doubtful; see the notes after them.", "structure": {"cell": {"a": 7.576, "b": 7.982, "c": 9.158, "beta": 118.59}, "sites": [["Au", "2a", 0, 0, 0], ["N", "2d", 0.5, 0, 0.5], ["N", "4e", 0.1372, 0.0707, 0.767], ["N", "4e", 0.3094, 0.744, 0.6426], ["O", "4e", 0.0233, 0.5447, 0.1967], ["O", "4e", 0.1758, 0.1124, 0.9223], ["O", "4e", 0.2269, 0.1562, 0.714], ["O", "4e", 0.2375, 0.6118, 0.689], ["O", "4e", 0.2477, 0.7317, 0.9946], ["O", "4e", 0.3879, 0.0983, 0.4862], ["O", "4e", 0.4333, 0.6726, 0.2562]], "relaxed_in": "r²SCAN+rVV10", "starting_structure": "a calculated one from the Open Quantum Materials Database"}, "values": {"sites": {"Au": {"Vzz_1e21_V_per_m2": 6.96, "asymmetry": 0.77, "Vzz_axis": "at 87° to its shortest bond (to O)", "isotope": "197Au", "quadrupole_coupling_size_MHz": 92.1, "highest_NQR_line_MHz": 50.4}, "N1": {"Vzz_1e21_V_per_m2": -0.79, "asymmetry": 0.41, "isotope": "14N", "quadrupole_coupling_size_MHz": 0.393, "highest_NQR_line_MHz": 0.335}, "N2": {"Vzz_1e21_V_per_m2": 1.68, "asymmetry": 0.31, "isotope": "14N", "quadrupole_coupling_size_MHz": 0.83, "highest_NQR_line_MHz": 0.687}, "N3": {"Vzz_1e21_V_per_m2": 1.7, "asymmetry": 0.31, "isotope": "14N", "quadrupole_coupling_size_MHz": 0.839, "highest_NQR_line_MHz": 0.695}, "O1": {"Vzz_1e21_V_per_m2": -20.2, "asymmetry": 0.9, "isotope": "17O", "quadrupole_coupling_size_MHz": 12.5, "highest_NQR_line_MHz": 3.36}, "O2": {"Vzz_1e21_V_per_m2": 20.8, "asymmetry": 0.5, "isotope": "17O", "quadrupole_coupling_size_MHz": 12.9, "highest_NQR_line_MHz": 3.7}, "O3": {"Vzz_1e21_V_per_m2": -19.4, "asymmetry": 0.97, "isotope": "17O", "quadrupole_coupling_size_MHz": 12.0, "highest_NQR_line_MHz": 3.2}, "O4": {"Vzz_1e21_V_per_m2": 21.0, "asymmetry": 0.49, "isotope": "17O", "quadrupole_coupling_size_MHz": 13.0, "highest_NQR_line_MHz": 3.74}, "O5": {"Vzz_1e21_V_per_m2": -19.6, "asymmetry": 0.98, "isotope": "17O", "quadrupole_coupling_size_MHz": 12.1, "highest_NQR_line_MHz": 3.21}, "O6": {"Vzz_1e21_V_per_m2": 12.4, "asymmetry": 0.06, "isotope": "17O", "quadrupole_coupling_size_MHz": 7.66, "highest_NQR_line_MHz": 2.3}, "O7": {"Vzz_1e21_V_per_m2": -19.4, "asymmetry": 0.96, "isotope": "17O", "quadrupole_coupling_size_MHz": 12.0, "highest_NQR_line_MHz": 3.2}}}, "ground_state": {"method": "r²SCAN+rVV10", "program": "dft", "energy_above_hull_meV_per_atom": 0, "magnetic_order": "none"}, "notes_on_the_results": {"notes": ["By Löwdin's projections in the DFT code, Au's d orbitals hold 9.00 electrons, and dxy + dx²−y² − (dxz + dyz)/2 − dz² is −0.39, with z along the axis of Vzz. These counts move charge from anions to cations, so they compare only between sites with like neighbours, and to about 0.03 electron. A positive imbalance makes Vzz more positive, but uneven p orbitals, which aren't counted, often outweigh it.", "The gradient at Au is less sure than the known error says. Those of linear gold(I) were 11 to 38% too small, and those of square-planar gold(III) up to 1.9 mm/s off, most of all where the measured one is near zero.", "Where the asymmetry is near 1, Vzz's sign and axis say little."]}, "run_times": {"this_property": ["r²SCAN+rVV10 single point with electric field gradients (40 atoms, 80 k-points): 28 s on 4 vCPUs (Intel Xeon).", "r²SCAN+rVV10 single point (40 atoms, 80 k-points): 61 s on 16 vCPUs (Intel Xeon).", "Together these used 18 vCPU-minutes."]}}